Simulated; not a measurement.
{"formula": "Pd5Pt6Ga", "space_group": "Immm", "property": "relaxed structure and formation energy", "method": {"name": "r²SCAN", "program": "dft", "known_error": "On alloys and other crystals with few anions or none in our tests, it missed measured formation enthalpies by 0.05 eV per atom and volumes by 1.5% on average. Its competing phases and elements may have used any of our builds. Put on one zero, their energies agreed within 0.13 meV per atom in nine of ten, but about one magnetic run in fifty ended in another state."}, "notes": ["A learned potential took the relaxation's first steps, and DFT finished it. No distortion of lower symmetry was looked for, except any that an order of spins or orbitals brings, so the crystal may be unstable against one.", "The values with spin–orbit coupling rest on a further run, with no atom moved. All the others leave it out.", "The hull is built from a list of measured and predicted phases of these elements, in the same method. Most of those were relaxed by a learned potential and then loosely by DFT, which in a few left the potential's cell as it was.", "In our tests the cohesive energies of 22 transition metals missed by 0.4 eV per atom on average, and a compound carries its elements' errors in proportion.", "The states at the Fermi level are averaged over about 0.1 eV.", "A label such as Pd1 counts that element's sites, in the structure's order.", "The formation energy is relative to fcc Pd (ferromagnetic in r²SCAN, unlike the real metal; the moments lower that metal by about 10 meV per Pd atom), fcc Pt and α-Ga.", "Our list of phases has no other structure of this formula, so none was compared."], "values": {"formation_energy_eV_per_atom": -0.179, "energy_above_hull_meV_per_atom": 11, "cohesive_energy_eV_per_atom": 4.96, "band_gap_eV": 0.0, "states_at_fermi_level_per_eV_per_atom": 1.23, "unenhanced_sommerfeld_coefficient_mJ_per_K2_per_mol_of_atoms": 2.9, "density_g_per_cm3": 16.38, "volume_Å3_per_atom": 14.98, "magnetic_order": "none", "formation_energy_with_spin_orbit_eV_per_atom": -0.175, "band_gap_with_spin_orbit_eV": 0.0, "states_at_fermi_level_with_spin_orbit_per_eV_per_atom": 1.17, "dimensions_of_bonding": 3, "is_polar": false, "nearest_neighbours_Å": {"Pd–Pt": 2.72, "Pt–Ga": 2.73, "Pd–Pd": 2.75}, "neighbours": {"Pd1": "4 Pd at 2.75 Å and 8 Pt (4 at 2.78 and 4 at 2.80 Å) [cuboctahedron]", "Pd2": "8 Pt (2 at 2.72, 4 at 2.75 and 2 at 2.81 Å), 2 Ga at 2.75 Å and 2 Pd at 2.79 Å [cuboctahedron]", "Pd3": "4 Pd (2 at 2.75 and 2 at 2.79 Å) and 8 Pt (6 at 2.78 and 2 at 2.79 Å) [cuboctahedron]", "Pt1": "6 Pd (2 at 2.72, 2 at 2.79 and 2 at 2.80 Å), 2 Ga at 2.73 Å and 4 Pt at 2.75 Å [cuboctahedron]", "Pt2": "7 Pd (2 at 2.75, 4 at 2.78 and 1 at 2.81 Å), 1 Ga at 2.75 Å and 4 Pt (2 at 2.75 and 2 at 2.78 Å) [cuboctahedron]", "Ga": "8 Pt (4 at 2.73 and 4 at 2.75 Å) and 4 Pd at 2.75 Å [cuboctahedron]"}, "shortest_distances_of_other_pairs_Å": {"Ga–Ga": 3.89}, "lowest_mixture_of_other_formulas": [{"formula": "Pd3Pt5", "space_group": "R-3m", "share_of_atoms": 0.691, "formation_energy_eV_per_atom": -0.036, "structure_is_from": "Alexandria"}, {"formula": "Pd13Ga5", "space_group": "C2/m", "share_of_atoms": 0.218, "formation_energy_eV_per_atom": -0.558, "structure_is_from": "the Materials Project"}, {"formula": "Pt3Ga", "space_group": "P4/mbm", "share_of_atoms": 0.091, "formation_energy_eV_per_atom": -0.48, "structure_is_from": "the Materials Project"}], "energy_above_that_mixture_meV_per_atom": 11}, "structure": {"cell": {"a": 3.892, "b": 7.851, "c": 11.764}, "sites": [["Pd", "2a", 0, 0, 0], ["Pd", "4i", 0, 0, 0.3353], ["Pd", "4j", 0.5, 0, 0.165], ["Pt", "4h", 0, 0.2438, 0.5], ["Pt", "8l", 0, 0.2526, 0.1656], ["Ga", "2d", 0.5, 0, 0.5]], "relaxed_in": "r²SCAN", "before_relaxation": {"source": "a calculated one from the Alexandria database", "space_group": "Immm", "cell": {"a": 3.934, "b": 7.95, "c": 11.804}, "sites": [["Pd", "2a", 0, 0, 0], ["Pd", "4i", 0, 0, 0.3364], ["Pd", "4j", 0.5, 0, 0.1655], ["Pt", "4h", 0, 0.246, 0.5], ["Pt", "8l", 0, 0.2525, 0.1659], ["Ga", "2d", 0.5, 0, 0.5]]}}, "notes_on_the_results": {"notes": ["The relaxed crystal is itself among the listed phases, one from Alexandria.", "No lower state came from starting with parallel or opposed spins."]}, "run_times": {"relaxation_and_ground_state": ["The learned potential PET-MAD, first guess at the structure, which DFT may not use (12 atoms): 11 s on 4 vCPUs (Intel Xeon).", "r²SCAN single point, 17 runs (12 atoms): from 20 s (48 k-points, spin-polarised) to 63 s (189 k-points, spin-polarised, light settings) on 4 vCPUs (Intel Xeon), summing to 12 min.", "r²SCAN single point, 4 runs: from 8 s (12 atoms, 540 k-points) to 22 s (24 atoms, 144 k-points, spin-polarised, light settings) on 16 vCPUs, summing to 74 s.", "r²SCAN relaxation, 2 runs (12 atoms, 5 steps): 18 s (540 k-points) and 23 s (288 k-points) on 16 vCPUs.", "r²SCAN single point with band energies (12 atoms, 288 k-points, bands at 192 k-points): 16 s on 16 vCPUs (AMD EPYC).", "r²SCAN single point with density of states (12 atoms, 128 k-points, 1,024-point k-mesh for the density of states): 10 s on 16 vCPUs (AMD EPYC).", "r²SCAN+SOC single point with density of states (12 atoms, 128 k-points, 1,024-point k-mesh for the density of states): 28 s on 16 vCPUs (AMD EPYC).", "Together these used 96 vCPU-minutes."]}}